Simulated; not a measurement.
{"formula": "YZn11Si", "space_group": "C2/m", "property": "electric field gradients and quadrupole couplings", "method": {"name": "r²SCAN", "program": "dft", "known_error": "In our tests on 74 crystals, 83 quadrupole couplings of various elements lay typically 10% from the measured ones, and within 25% four times in five, though small ones can be far off."}, "notes": ["The gradients are for atoms at rest. Vzz is the tensor's principal value of largest size. A coupling is the size of eQVzz/h, for the isotope's tabulated quadrupole moment Q (Stone, IAEA, INDC(NDS)-0833, 2021). A site's number counts its element's sites in the structure's order."], "caution": "Some of these results are doubtful; see the notes after them.", "values": {"sites": {"Y": {"Vzz_1e21_V_per_m2": 2.53, "asymmetry": 0.33}, "Zn1": {"Vzz_1e21_V_per_m2": -2.16, "asymmetry": 0.72, "Vzz_axis": "at 42° to its shortest bond (to Zn)", "isotope": "67Zn", "quadrupole_coupling_size_MHz": 6.38, "highest_NQR_line_MHz": 1.77}, "Zn2": {"Vzz_1e21_V_per_m2": -1.09, "asymmetry": 0.36, "Vzz_axis": "at 51° to its shortest bond (to Zn)", "isotope": "67Zn", "quadrupole_coupling_size_MHz": 3.22, "highest_NQR_line_MHz": 0.943}, "Zn3": {"Vzz_1e21_V_per_m2": 1.36, "asymmetry": 0.9, "Vzz_axis": "at 73° to its shortest bond (to Zn)", "isotope": "67Zn", "quadrupole_coupling_size_MHz": 4.03, "highest_NQR_line_MHz": 1.08}, "Zn4": {"Vzz_1e21_V_per_m2": -4.13, "asymmetry": 0.95, "Vzz_axis": "towards a neighbouring Zn", "isotope": "67Zn", "quadrupole_coupling_size_MHz": 12.2, "highest_NQR_line_MHz": 3.25}, "Si": {"Vzz_1e21_V_per_m2": -1.09, "asymmetry": 0.72}}}, "structure": {"cell": {"a": 5.211, "b": 12.357, "c": 6.654, "beta": 112.89}, "sites": [["Y", "2a", 0, 0, 0], ["Zn", "2d", 0, 0.5, 0.5], ["Zn", "4e", 0.25, 0.25, 0], ["Zn", "8j", 0.1068, 0.3905, 0.2182], ["Zn", "8j", 0.184, 0.1782, 0.3548], ["Si", "2c", 0, 0, 0.5]], "relaxed_in": "r²SCAN", "starting_structure": "a calculated one from the Alexandria database"}, "ground_state": {"method": "r²SCAN", "program": "dft", "energy_above_hull_meV_per_atom": 74, "magnetic_order": "none"}, "notes_on_the_results": {"notes": ["At Zn1, a coarser mesh of k-points changes the gradient by 7%.", "At Zn2, a coarser mesh of k-points changes the gradient by 7%.", "At Y and Si, a coarser mesh of k-points may change the gradient by up to a quarter, or by 0.04 × 10²¹ V/m² where it is small.", "Where the asymmetry is near 1, Vzz's sign and axis say little."]}, "run_times": {"this_property": ["r²SCAN single point with electric field gradients, 2 runs (13 atoms): 14 s (450 k-points) and 32 s (960 k-points) on 16 vCPUs (AMD EPYC)."]}}